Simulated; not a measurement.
{"formula": "CuRuO(AsO4)", "space_group": "P-1", "property": "Bader charges", "method": {"name": "r²SCAN, with Bader's analysis of the density", "program": "our DFT code", "known_error": "In our tests on over 100 crystals, our DFT code's and VASP's mean charges of an element differed by 0.01 e in the median, and by about 0.3 e at most, in perchlorates, where our DFT code's match a calculation with all the electrons."}, "notes": ["Sites are numbered by element in the order of the structure's list, and are given only where an element's atoms differ by 0.05 e or more.", "A Bader charge is not an oxidation state: in a salt it's usually smaller, and in an alloy it also counts how the atoms share the space.", "Our own script averages the atoms' charges, and gives any maximum of the density on a bond between two like atoms of a non-metal or metalloid to those atoms.", "The remaining notes are on the crystal's structure and ground state.", "r²SCAN binds monovalent Cu in oxides too weakly against divalent Cu and the metal, by about 0.1 eV for each Cu atom in our test against measurement. So it makes Cu₂O unstable against CuO and Cu, though the real one is stable.", "r²SCAN can choose the wrong magnetic order, or give one to a crystal that really has none."], "caution": "The crystal's structure or ground state is in some doubt; see the notes after the results.", "values": {"mean_charges_e": {"Cu": 1.13, "Ru": 1.69, "As": 2.78, "O": -1.12}, "charges_of_unlike_sites_e": {"O1": -1.15, "O2": -0.97, "O3": -1.16, "O4": -1.16, "O5": -1.16}, "mean_basin_volumes_Å3": {"Cu": 10.4, "Ru": 11.5, "As": 7.6, "O": 11.9}}, "structure": {"cell": {"a": 5.195, "b": 5.439, "c": 7.143, "alpha": 104.19, "beta": 101.62, "gamma": 107.4}, "sites": [["Cu", "2i", 0.3447, 0.7362, 0.2721], ["Ru", "1a", 0, 0, 0], ["Ru", "1b", 0, 0, 0.5], ["As", "2i", 0.3108, 0.6695, 0.7647], ["O", "2i", 0.0055, 0.6281, 0.8313], ["O", "2i", 0.098, 0.9292, 0.2497], ["O", "2i", 0.3247, 0.8761, 0.6168], ["O", "2i", 0.326, 0.3715, 0.626], ["O", "2i", 0.4134, 0.2158, 0.026]], "relaxed_in": "r²SCAN", "starting_structure": "a calculated one from the Alexandria database"}, "ground_state": {"method": "r²SCAN", "program": "our DFT code", "energy_above_hull_meV_per_atom": 52, "magnetic_order": "ferrimagnetic"}, "notes_on_the_results": {"notes": ["The remaining notes are on the crystal's structure and ground state.", "The crystal's relaxation moved far from the starting structure.", "The crystal's relaxation began in space group C2/c with 16 atoms in the primitive cell, and didn't keep that symmetry.", "Its opposed Cu and Ru moments are equal, as in an antiferromagnet, and it counts as ferrimagnetic only because no symmetry relates their sites.", "Against the structure on which the magnetic orders were first compared, the lowest one's relaxation strains the crystal by up to 2.6% and shifts atoms by up to 0.48 Å.", "Without a U, the gap in r²SCAN of a compound with moments on an open d shell can be several times too narrow.", "The ground state leaves out spin–orbit coupling, which is strong on Ru, and can change or remove the moments, and with them the order and any gap."]}, "run_times": {"this_property": ["Our DFT code, r²SCAN single point with Bader charges (16 atoms, 245 k-points, spin-polarised): 93 s on 16 vCPUs (AMD EPYC)."]}}